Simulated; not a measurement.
{"formula": "Eu3S2F4", "space_group": "I4/mmm", "property": "Mössbauer parameters", "of": {"nucleus": "151Eu"}, "method": {"name": "r²SCAN", "program": "dft", "known_error": "In our tests its isomer shifts missed 26 measured ones by 1.3 mm/s on average, of a range of 14."}, "notes": ["The parameters are for atoms at rest. Velocities are for the γ ray of 21.54 keV. The coupling is eQVzz, for the ground level's tabulated quadrupole moment Q of +903 mb (Stone, IAEA, INDC(NDS)-0833, 2021). A site's number counts its element's sites in the structure's order.", "The isomer shift is against EuF₃, from the density at the nucleus by a straight line that is fitted to the measured shifts of 26 sites. It spreads the shifts of Eu(II) about half as widely again as they are measured. For Eu(III) it has held only in oxides and a fluoride. Beside Cl and Br, r²SCAN left that ion partly divalent, and its shift 4 mm/s too low. We haven't compared this nucleus's calculated couplings with measured ones.", "Spin–orbit coupling is left out, which can move the gradients at and beside Eu. In our tests it moved some heavy elements' by next to nothing, and Bi's in Bi₂Se₃ by over half.", "The gradients are those of the magnetic state, whose order, uneven filling of the orbitals or slight distortion can give a site a gradient or an asymmetry that the structure's symmetry forbids.", "In a metal, Eu that is really trivalent or of intermediate valence can come out too nearly divalent, with a shift that is several mm/s too low.", "The remaining notes are on the crystal's structure and ground state.", "r²SCAN can make the volume of a compound of divalent Eu 5% too small.", "r²SCAN can choose the wrong magnetic order in a metal."], "caution": "The crystal's structure or ground state is in some doubt; see the notes after the results.", "values": {"sites": {"Eu1": {"isomer_shift_mm_per_s": -5.3, "quadrupole_coupling_mm_per_s": null}, "Eu2": {"isomer_shift_mm_per_s": -5.7, "quadrupole_coupling_mm_per_s": null}}, "mean_isomer_shift_mm_per_s": -5.5}, "structure": {"cell": {"a": 3.972, "c": 19.502}, "sites": [["Eu", "2a", 0, 0, 0], ["Eu", "4e", 0, 0, 0.3416], ["S", "4e", 0, 0, 0.1941], ["F", "8g", 0, 0.5, 0.0683]], "relaxed_in": "r²SCAN", "starting_structure": "a calculated one from the Materials Project"}, "ground_state": {"method": "r²SCAN", "program": "dft", "energy_above_hull_meV_per_atom": 13, "magnetic_order": "ferromagnetic", "kind_of_order_is_decided_in_this_method": false}, "notes_on_the_results": {"notes": ["At Eu1 the calculation gives a quadrupole coupling eQVzz of +1.80 mm/s, from Vzz = +1.43 along c and η = 0, with Vzz in 10²¹ V/m².", "At Eu2 the calculation gives a quadrupole coupling eQVzz of +4.97 mm/s, from Vzz = +3.95 along c (towards a neighbouring S) and η = 0, with Vzz in 10²¹ V/m².", "No quadrupole coupling is given as a value, since the f shell isn't half full, and this calculation can't be relied on for which of its orbitals are filled.", "No hyperfine field is given, since in our tests at Eu and Gd its contact part was 3 to 8 times the whole measured field.", "The remaining notes are on the crystal's structure and ground state.", "Its Eu has a moment of about 6 μB, which marks it as trivalent, or nearly so. The real trivalent ion has no moment in its ground state, since its orbital moment, which is left out here, cancels its spin. r²SCAN also puts its one empty majority-spin 4f level at or just above the Fermi level, which closes any real gap or makes it far too narrow.", "The magnetic order is undecided, since the lowest states are too close to rank with confidence.", "r²SCAN puts europium's filled 4f states too high, which often closes a gap, and then makes its magnetic order unreliable. In that functional the crystal's electrons nearly fill whole bands, so the real one may well be a semiconductor."]}, "run_times": {"this_property": ["r²SCAN single point with electric field gradients, 2 runs (9 atoms, spin-polarised): 43 s (1,600 k-points) and 80 s (2,700 k-points) on 16 vCPUs (AMD EPYC)."]}}